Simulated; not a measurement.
{"formula": "Ba2YHfO6", "space_group": "Fm-3m", "property": "plasma frequency and Fermi velocity", "method": {"name": "r²SCAN", "program": "The DFT code and BoltzTraP2 26.3.1", "known_error": "In our tests on 28 metals, its plasma frequencies missed the measured ones by 13% in the median and were mostly too high, most of all in the magnets Fe and FeSn, at 1.7 and 2.6 times the measured."}, "notes": ["BoltzTraP2 interpolated the bands from 120 irreducible k-points. The sums over the Fermi surface are at 300 K, without spin–orbit coupling. The plasma frequency is Drude's, unscreened. All electrons are taken to have one mean free path λ, which isn't calculated. Correlations that make electrons heavier are left out.", "These are the figures of the magnetic order that is given, and can change much with that order.", "The remaining notes are on the crystal's structure and ground state.", "r²SCAN can give a metal moments that are too large, or that the real one lacks, and can choose the wrong order."], "caution": "The crystal's structure or ground state is in some doubt; see the notes after the results.", "values": {"plasma_frequency_eV": 1.89, "rms_fermi_velocity_1e5_m_per_s": 2.04, "resistivity_times_mean_free_path_1e-16_ohm_m2": 29.1, "spin_polarisation_of_current_percent": -100}, "structure": {"cell": {"a": 8.597}, "sites": [["Ba", "8c", 0.25, 0.25, 0.25], ["Y", "4a", 0, 0, 0], ["Hf", "4b", 0.5, 0.5, 0.5], ["O", "24e", 0.2589, 0, 0]], "relaxed_in": "r²SCAN", "starting_structure": "a calculated one from the Alexandria database"}, "ground_state": {"method": "r²SCAN", "program": "dft", "energy_above_hull_meV_per_atom": 88, "magnetic_order": "ferromagnetic"}, "notes_on_the_results": {"notes": ["The mean plasma frequency is 0.02 eV for the majority spin and 1.89 eV for the minority spin, which add in squares. In these sums the two spins have 0.00 and 0.52 states per eV and atom. With one relaxation time, the current's spin polarisation is 100%, in favour of the minority spin.", "The remaining notes are on the crystal's structure and ground state.", "The crystal's carriers and moments are those of holes in its anions' p bands. A functional without exact exchange spreads such holes too far, and so can a hybrid on the same symmetric structure. A real crystal would probably trap them, on single anions or in bonds between two, and not be a magnetic metal."]}, "run_times": {"this_property": ["r²SCAN single point with band energies (10 atoms, 8×8×8 k-mesh, bands at 29 k-points, spin-polarised): 23 s on 4 vCPUs (AMD EPYC).", "r²SCAN single point with band energies, 4 runs (10 atoms, 8×8×8 k-mesh, spin-polarised): from 12 s (bands at 56 k-points) to 28 s (bands at 320 k-points) on 16 vCPUs (AMD EPYC), summing to 80 s.", "BoltzTraP2, band interpolation and Boltzmann transport, 3 runs (10 atoms, 12 bands): from 6 s (56 irreducible k-points) to 7 s (120 irreducible k-points) on 4 vCPUs (AMD EPYC), summing to 20 s.", "Together these used 24 vCPU-minutes."]}}